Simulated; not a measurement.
{"material": "amorphous SiO₂/largely crystalline HfO₂ with an oxide layer of 75% Ac and 25% Mg", "family": "dipole layers between amorphous silica and largely crystalline hafnia", "design": {"dopant": "Mg", "codopant": "Ac", "share": 75}, "added_cations_1e14_per_cm2": {"Ac": 5.44, "Mg": 1.81}, "method": "Learned potentials made this structure. NEP89 quenched the two films, and PET-MAD relaxed them, and then, with every mass set to 25 u, melted the middle of the stack at 5000 K, held it at 3200 K for 4.5 ps, cooled it to 1400 K in 9 ps and then to 100 K, and relaxed it. r²SCAN at 500 eV (PAW, Γ point, dipole correction) then relaxed it for up to 12 steps, towards 0.12 eV/Å. Atoms tagged 0 stayed where the potentials put them, and those tagged 2 moved as one body. The undoped stacks' and crystalline oxides' values were calculated beforehand in the DFT code, with the same PAW files. A threshold shift is the vacuum step of a blank, which is the same stack with a layer of HfO₂, less this stack's.", "check_against_measurements": "This method missed its check: for six elements, differences between mean shifts were 0.32 V off, where 0.25 was allowed and predicting no change gives 0.44. That supports a large change's direction, and not its size. The other quantities are unchecked. No measured shift was compared for Ac.", "limits": "There is no silicon channel, gate metal or fixed charge, and the layer was put at the interface by hand. The potentials have no explicit long-range electrostatics. PET-MAD's energies favour large dipoles more than r²SCAN's do, so it probably exaggerates differences between layers. The slab's free faces can set its gap. The melt's height is fixed by an assumed volume for each oxide, which the added thickness mostly repeats.", "note": "This is one small glass. Its step scatters from glass to glass by 0.6 to 1.2 V, depending on the layer, so only the mean of many is a prediction. A state's shares are as the DFT code divides it among the atoms, and another division would give other shares.", "zero_of_the_shifts": "The blank only adds HfO₂ to HfO₂, which should shift nothing, yet its vacuum step lies 0.26 ± 0.05 V from that of the stack with no layer, for an unknown cause. So the zero of these shifts is unsure by about that much, and those from the blank were mostly more negative than the measured ones.", "threshold_shift_of_all_cells_V": {"mean": -0.437, "standard_error": 0.076, "cells": 127, "mean_from_the_stack_with_no_layer": -0.168}, "r2SCAN": {"vacuum_step_hafnia_less_silica_eV": -1.182, "slab_gap_eV": 4.067, "highest_filled_state_shares": {"O": 0.94, "Si": 0.0, "Hf": 0.03, "Mg": 0.0, "Ac": 0.02}, "lowest_empty_state_shares": {"O": 0.42, "Si": 0.0, "Hf": 0.56, "Mg": 0.0, "Ac": 0.03}, "threshold_shift_V": -0.407, "largest_force_left_eV_per_angstrom": 0.481, "dopants": {"Ac": {"effective_coordination_number": 6.09, "oxygen_bond_angstrom": 2.552, "share_of_its_oxygens_on_Si": 0.2, "share_of_its_oxygens_on_Hf": 0.87}, "Mg": {"effective_coordination_number": 4.22, "oxygen_bond_angstrom": 2.055, "share_of_its_oxygens_on_Si": 0.62, "share_of_its_oxygens_on_Hf": 0.5}}, "Si_O_Si_bridges": 44, "oxygens_on_one_Si": 8, "O_O_bonds": 0}, "structure_from_the_learned_potentials": {"cell_angstrom": [10.5, 10.5, 29.0], "elements": "O Si O O Si O O O O O O O Si Si O O Si Si O O Si O O O O O O Si Si O Si Si O Si Si Si O Si O O O Si Si O O O O O Si Si O O Si Si O O O O O O Si O O O O Si O O O O Si O O O O Hf O O Hf O O O O O O O Hf O O O O O O Hf O O O O Hf O O O Hf Hf O O Hf Hf O O O O O O O O Hf O Hf O Hf Hf O Hf O Hf O Hf O Hf Hf O Hf O O Hf O Hf Hf O O Hf O Hf O Mg Ac O O Ac O Ac O O Ac O Ac O Mg O O O Ac", "tags": "1110101000100111000001001001111110110001010111110001001000010100101100101222221122111122212121221122121111222111111212221222212121112121222112111111111111111111111", "positions_angstrom": [[1.944, 3.488, 9.704], [2.147, 7.964, 11.745], [10.405, 1.895, 10.462], [10.174, 3.996, 5.006], [6.799, 2.186, 12.659], [6.128, 1.006, 5.484], [5.729, 1.361, 10.035], [4.032, 7.667, 8.107], [0.287, 7.834, 7.322], [8.171, 8.088, 7.672], [3.543, 1.034, 11.518], [9.475, 1.37, 5.397], [5.433, 10.312, 6.378], [3.348, 3.313, 8.984], [9.756, 8.509, 9.709], [9.1, 10.382, 11.349], [9.619, 8.668, 8.072], [2.504, 10.096, 6.64], [2.319, 4.42, 5.384], [2.261, 8.677, 5.838], [0.765, 8.012, 5.778], [7.008, 6.89, 9.846], [1.303, 0.606, 6.267], [10.314, 9.224, 5.167], [8.926, 8.12, 12.484], [5.412, 8.695, 6.061], [7.575, 3.194, 5.308], [1.863, 4.894, 12.617], [4.167, 0.882, 10.069], [4.576, 3.78, 9.924], [6.48, 6.729, 11.39], [8.909, 1.296, 10.631], [10.044, 4.306, 9.65], [4.936, 7.294, 6.803], [4.672, 4.36, 11.399], [0.543, 3.372, 10.469], [6.409, 2.52, 7.61], [6.594, 1.3, 8.672], [6.242, 6.45, 7.25], [3.515, 1.698, 8.817], [8.523, 5.543, 8.23], [9.757, 8.899, 11.331], [10.264, 0.127, 6.051], [8.115, 1.214, 9.218], [0.714, 3.967, 11.942], [3.383, 8.571, 12.594], [5.063, 5.911, 11.315], [6.236, 8.184, 12.125], [9.132, 2.937, 5.714], [0.816, 5.0, 5.638], [6.099, 10.469, 7.861], [2.501, 7.881, 10.152], [6.217, 2.586, 5.985], [9.75, 4.507, 8.104], [1.826, 6.427, 12.144], [9.269, 3.171, 7.319], [0.504, 5.069, 7.236], [4.152, 6.164, 5.927], [0.719, 6.55, 5.074], [4.348, 9.72, 9.954], [3.755, 4.588, 6.157], [3.284, 4.166, 12.181], [2.544, 9.824, 8.232], [3.454, 4.271, 7.721], [0.808, 8.875, 11.829], [7.463, 6.754, 8.243], [5.732, 3.502, 12.332], [8.03, 2.224, 11.629], [3.888, 0.28, 6.237], [4.923, 3.544, 5.659], [3.339, 8.719, 9.101], [9.679, 10.195, 7.514], [4.324, 0.524, 20.286], [2.791, 2.523, 21.974], [0.065, 2.514, 22.169], [4.195, 7.764, 22.464], [2.823, 0.766, 23.925], [8.075, 0.766, 23.925], [9.086, 5.241, 16.614], [4.224, 4.29, 20.174], [0.059, 6.011, 22.173], [8.069, 4.265, 23.94], [9.339, 4.596, 20.346], [9.443, 0.597, 20.244], [6.801, 0.747, 17.143], [3.21, 6.126, 17.889], [9.442, 4.261, 22.464], [2.819, 4.263, 23.934], [0.384, 0.759, 23.984], [4.517, 3.768, 14.986], [2.782, 6.008, 21.977], [8.309, 6.402, 18.284], [8.032, 6.009, 21.979], [5.254, 10.067, 16.712], [8.042, 2.525, 21.978], [0.066, 9.509, 22.165], [6.09, 2.481, 19.214], [4.129, 7.673, 20.345], [1.533, 2.514, 23.556], [8.072, 7.762, 23.93], [1.555, 7.898, 19.482], [5.63, 7.769, 23.994], [3.081, 5.932, 19.827], [1.934, 0.712, 17.262], [2.088, 1.657, 15.569], [6.12, 8.709, 18.035], [4.195, 4.265, 22.464], [6.784, 2.517, 23.561], [5.311, 9.514, 22.172], [5.689, 6.672, 14.524], [1.642, 0.217, 19.499], [8.765, 9.455, 18.12], [9.598, 7.952, 20.292], [1.329, 5.033, 19.751], [2.359, 2.677, 18.324], [0.38, 7.762, 23.989], [6.133, 4.676, 14.396], [5.635, 0.765, 23.986], [9.447, 7.76, 22.461], [5.628, 4.265, 23.993], [10.438, 9.557, 19.237], [4.201, 0.767, 22.46], [2.82, 7.762, 23.931], [6.779, 6.014, 23.564], [5.316, 2.518, 22.171], [7.767, 8.133, 17.099], [5.308, 6.017, 22.178], [3.121, 9.343, 19.801], [2.789, 9.512, 21.976], [10.25, 6.251, 19.492], [1.986, 7.677, 17.167], [7.284, 5.93, 12.605], [1.532, 9.509, 23.556], [7.005, 9.004, 15.425], [8.041, 9.512, 21.977], [4.138, 2.268, 19.282], [0.378, 4.261, 23.99], [9.452, 0.761, 22.459], [6.782, 9.514, 23.558], [7.291, 4.549, 15.982], [2.561, 7.284, 15.423], [1.528, 6.009, 23.56], [8.57, 6.932, 15.501], [7.493, 7.676, 13.857], [4.361, 9.939, 14.956], [4.028, 7.938, 14.373], [8.584, 2.033, 16.174], [0.327, 6.31, 17.498], [7.277, 2.771, 14.088], [7.059, 4.61, 19.57], [10.28, 3.899, 15.928], [2.262, 4.3, 16.265], [4.141, 1.114, 17.579], [1.781, 4.695, 14.157], [7.062, 0.158, 19.59], [5.953, 0.833, 12.819], [0.218, 2.697, 19.508], [0.033, 1.328, 17.577], [4.979, 9.68, 12.011], [3.392, 9.218, 17.767], [0.832, 9.374, 17.291], [8.686, 3.644, 18.045], [3.715, 1.68, 13.849]]}, "structure_after_r2SCAN": {"cell_angstrom": [10.5, 10.5, 29.0], "elements": "O Si O O Si O O O O O O O Si Si O O Si Si O O Si O O O O O O Si Si O Si Si O Si Si Si O Si O O O Si Si O O O O O Si Si O O Si Si O O O O O O Si O O O O Si O O O O Si O O O O Hf O O Hf O O O O O O O Hf O O O O O O Hf O O O O Hf O O O Hf Hf O O Hf Hf O O O O O O O O Hf O Hf O Hf Hf O Hf O Hf O Hf O Hf Hf O Hf O O Hf O Hf Hf O O Hf O Hf O Mg Ac O O Ac O Ac O O Ac O Ac O Mg O O O Ac", "tags": "1110101000100111000001001001111110110001010111110001001000010100101100101222221122111122212121221122121111222111111212221222212121112121222112111111111111111111111", "positions_angstrom": [[1.998, 3.486, 9.692], [2.165, 7.992, 11.77], [10.444, 1.914, 10.4], [10.174, 3.996, 5.006], [6.872, 2.384, 12.586], [6.128, 1.006, 5.484], [5.755, 1.359, 10.042], [4.032, 7.667, 8.107], [0.287, 7.834, 7.322], [8.171, 8.088, 7.672], [3.585, 1.031, 11.531], [9.475, 1.37, 5.397], [5.433, 10.312, 6.378], [3.414, 3.319, 8.988], [9.789, 8.544, 9.695], [9.137, 10.447, 11.327], [9.619, 8.668, 8.072], [2.504, 10.096, 6.64], [2.319, 4.42, 5.384], [2.261, 8.677, 5.838], [0.765, 8.012, 5.778], [7.061, 6.992, 9.836], [1.303, 0.606, 6.267], [10.314, 9.224, 5.167], [8.98, 8.182, 12.43], [5.412, 8.695, 6.061], [7.575, 3.194, 5.308], [1.919, 4.913, 12.55], [4.2, 0.859, 10.079], [4.693, 3.856, 9.828], [6.515, 6.936, 11.384], [8.934, 1.34, 10.574], [10.072, 4.326, 9.639], [4.936, 7.294, 6.803], [4.777, 4.539, 11.262], [0.585, 3.387, 10.429], [6.409, 2.52, 7.61], [6.594, 1.3, 8.672], [6.242, 6.45, 7.25], [3.57, 1.708, 8.83], [8.523, 5.543, 8.23], [9.807, 8.969, 11.3], [10.264, 0.127, 6.051], [8.132, 1.212, 9.17], [0.736, 4.024, 11.885], [3.408, 8.575, 12.598], [5.106, 6.102, 11.231], [6.262, 8.389, 12.103], [9.132, 2.937, 5.714], [0.816, 5.0, 5.638], [6.099, 10.469, 7.861], [2.517, 7.851, 10.173], [6.217, 2.586, 5.985], [9.75, 4.507, 8.104], [1.759, 6.49, 12.283], [9.269, 3.171, 7.319], [0.504, 5.069, 7.236], [4.152, 6.164, 5.927], [0.719, 6.55, 5.074], [4.352, 9.714, 9.942], [3.755, 4.588, 6.157], [3.337, 4.336, 11.926], [2.544, 9.824, 8.232], [3.454, 4.271, 7.721], [0.86, 8.964, 11.796], [7.463, 6.754, 8.243], [5.816, 3.704, 12.225], [8.073, 2.338, 11.512], [3.888, 0.28, 6.237], [4.923, 3.544, 5.659], [3.34, 8.717, 9.118], [9.679, 10.195, 7.514], [4.517, 1.062, 20.163], [3.008, 3.09, 21.865], [0.282, 3.081, 22.06], [4.412, 8.331, 22.356], [3.04, 1.332, 23.816], [8.292, 1.333, 23.817], [9.272, 5.652, 16.615], [4.456, 4.813, 20.049], [0.276, 6.578, 22.064], [8.286, 4.832, 23.831], [9.59, 5.142, 20.271], [9.596, 1.149, 20.146], [6.964, 1.171, 16.914], [3.482, 6.681, 17.802], [9.659, 4.828, 22.356], [3.036, 4.83, 23.826], [0.601, 1.326, 23.875], [4.734, 4.133, 14.918], [2.999, 6.575, 21.868], [8.458, 6.87, 18.236], [8.249, 6.576, 21.87], [5.433, 10.464, 16.503], [8.259, 3.092, 21.87], [0.283, 10.076, 22.057], [6.287, 2.939, 19.056], [4.372, 8.226, 20.262], [1.75, 3.08, 23.448], [8.289, 8.329, 23.821], [1.826, 8.346, 19.381], [5.847, 8.336, 23.885], [3.315, 6.477, 19.724], [2.144, 1.13, 17.17], [2.113, 1.854, 15.426], [6.246, 9.178, 17.907], [4.412, 4.832, 22.355], [7.001, 3.084, 23.452], [5.528, 10.08, 22.064], [5.836, 6.941, 14.561], [1.842, 0.695, 19.432], [8.895, 9.922, 17.983], [9.842, 8.537, 20.186], [1.576, 5.568, 19.634], [2.558, 3.146, 18.142], [0.597, 8.329, 23.88], [6.376, 4.945, 14.264], [5.852, 1.332, 23.878], [9.664, 8.327, 22.353], [5.845, 4.832, 23.884], [10.583, 10.182, 19.058], [4.418, 1.334, 22.352], [3.037, 8.329, 23.823], [6.996, 6.581, 23.456], [5.533, 3.085, 22.063], [7.914, 8.549, 17.035], [5.525, 6.584, 22.069], [3.316, 9.848, 19.681], [3.006, 10.079, 21.867], [10.491, 6.803, 19.452], [2.143, 8.132, 17.095], [7.286, 6.108, 12.599], [1.749, 10.076, 23.448], [7.135, 9.364, 15.316], [8.258, 10.079, 21.868], [4.348, 2.753, 19.086], [0.595, 4.828, 23.882], [9.669, 1.328, 22.35], [6.999, 10.081, 23.45], [7.633, 4.837, 15.763], [2.608, 7.426, 15.375], [1.745, 6.576, 23.452], [8.708, 7.322, 15.47], [7.559, 7.956, 13.867], [4.504, 10.107, 14.774], [4.117, 8.102, 14.38], [8.831, 2.428, 16.042], [0.486, 6.854, 17.464], [7.442, 3.034, 13.949], [7.263, 5.063, 19.594], [10.605, 4.413, 16.012], [2.512, 4.864, 16.187], [4.336, 1.541, 17.425], [2.059, 4.333, 14.01], [7.21, 0.649, 19.459], [5.988, 1.087, 12.833], [0.425, 3.229, 19.373], [0.171, 1.628, 17.616], [4.93, 9.901, 12.282], [3.539, 9.705, 17.634], [1.01, 9.809, 17.174], [8.854, 4.092, 17.993], [3.677, 2.179, 13.733]]}, "run_times": ["melt and quench of 2 cells with the learned potential PET-MAD, 64 runs (163 atoms): 2,132 to 4,833 s each on 4 vCPUs (AMD EPYC, Intel Xeon).", "r²SCAN relaxation, 127 runs (163 atoms): 269 to 2,180 s each on 16 vCPUs (AMD EPYC, Intel Xeon).", "HSE06 single point, 4 runs (163 atoms): 701 to 1,604 s each on 16 vCPUs (AMD EPYC, Intel Xeon)."]}